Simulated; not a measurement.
{"formula": "CoNi", "space_group": "C2/m", "property": "relaxed structure and formation energy", "method": {"name": "r²SCAN", "program": "dft", "known_error": "On magnetic metals in our tests, it missed measured formation enthalpies by 0.08 eV per atom and volumes by 2% on average. Its competing phases and elements may have used any of our builds. Put on one zero, their energies agreed within 0.13 meV per atom in nine of ten, but about one magnetic run in fifty ended in another state."}, "notes": ["A learned potential took the relaxation's first steps, and DFT finished it. No distortion of lower symmetry was looked for, except any that an order of spins or orbitals brings, so the crystal may be unstable against one.", "The hull is built from a list of measured and predicted phases of these elements, in the same method. Most of those were relaxed by a learned potential and then loosely by DFT, which in a few left the potential's cell as it was.", "In our tests the cohesive energies of 22 transition metals missed by 0.4 eV per atom on average, and a compound carries its elements' errors in proportion.", "The states at the Fermi level are averaged over about 0.1 eV.", "The formation energy is relative to ferromagnetic fcc Co (lower in r²SCAN than its usual form) and ferromagnetic fcc Ni.", "r²SCAN puts the magnetic metals Cr, Fe and Co too low in energy beside many of their compounds, so one that has been made can seem unstable, most of all where that element is among its competing phases. In our tests, the formation energies of CoSb, Co₂P, Zr₂Co, HfCo₂, FeGe, FeSi and Cr₃Si lay about 0.1 to 0.2 eV per atom above measured ones, but those of Pt's alloys with Cr or Fe (CrPt₃, FePt, FePt₃ and Fe₃Pt) lay about as far below.", "r²SCAN can give a metal moments that are too large, or that the real one lacks, and can choose the wrong order."], "structure": {"cell": {"a": 8.14, "b": 2.432, "c": 4.344, "beta": 98.73}, "sites": [["Co", "4i", 0.1245, 0, 0.3706], ["Ni", "4i", 0.3761, 0, 0.127]], "relaxed_in": "r²SCAN", "before_relaxation": {"source": "a calculated one from the Alexandria database", "space_group": "C2/m", "cell": {"a": 8.236, "b": 2.46, "c": 4.35, "beta": 99.25}, "sites": [["Co", "4i", 0.1252, 0, 0.3757], ["Ni", "4i", 0.3761, 0, 0.1261]]}}, "values": {"formation_energy_eV_per_atom": 0.005, "energy_above_hull_meV_per_atom": 29, "cohesive_energy_eV_per_atom": 4.68, "band_gap_eV": 0.0, "states_at_fermi_level_per_eV_per_atom": 0.8, "unenhanced_sommerfeld_coefficient_mJ_per_K2_per_mol_of_atoms": 1.88, "density_g_per_cm3": 9.19, "volume_Å3_per_atom": 10.63, "magnetic_order": "ferromagnetic", "kind_of_order_is_decided_in_this_method": true, "net_moment_μB_per_formula_unit": 2.58, "dimensions_of_bonding": 3, "is_polar": false, "nearest_neighbours_Å": {"Co–Co": 2.43, "Ni–Ni": 2.43}, "neighbours": {"Co": "5 Co (2 at 2.43, 1 at 2.46 and 2 at 2.49 Å) and 7 Ni at 2.44 to 2.50 Å [cuboctahedron]", "Ni": "5 Ni (2 at 2.43, 1 at 2.44 and 2 at 2.49 Å) and 7 Co at 2.44 to 2.50 Å [cuboctahedron]"}, "lowest_mixture_of_other_formulas": [{"formula": "Co3Ni", "space_group": "P6_3/mmc", "share_of_atoms": 0.609, "formation_energy_eV_per_atom": -0.021, "structure_is_from": "the Materials Project"}, {"formula": "CoNi8", "space_group": "I4/mmm", "share_of_atoms": 0.391, "formation_energy_eV_per_atom": -0.007, "structure_is_from": "Alexandria"}], "energy_above_that_mixture_meV_per_atom": 21}, "measured": ["Measured on Co0.5Ni0.5 (alloy, fcc, Fm-3m): saturation moment per atom 1.173 μB (298 K).", "Measured on CoNi (alloy, Fm-3m): saturation moment per atom 1.235 μB (magnetic induction)."], "notes_on_the_results": {"notes": ["The crystal lies 29 meV per atom above another structure of this formula, one from our own calculations in space group Pmma. That structure has a formation energy of −0.024 eV per atom and 10.6 Å³ per atom, and is listed with 4 atoms in its primitive cell. On its own mesh of k-points, that structure's gap is zero in r²SCAN."]}, "run_times": {"relaxation_and_ground_state": ["The learned potential PET-OMat, first guess at the structure, which DFT may not use (4 atoms): 7 s on 4 vCPUs (AMD EPYC).", "r²SCAN single point, 19 runs: from 5 s (4 atoms, 768 k-points, light settings) to 41 s (8 atoms, 392 k-points, spin-polarised, light settings) on 4 vCPUs, summing to 6.2 min.", "r²SCAN single point, 9 runs (8 atoms, spin-polarised): from 6 s (384 k-points, light settings) to 33 s (1,080 k-points) on 16 vCPUs, summing to 3.1 min.", "r²SCAN relaxation, 6 runs (spin-polarised): from 19 s (8 atoms, 448 k-points, 7 steps) to 2.8 min (8 atoms, 504 k-points, 20 steps) on 16 vCPUs, summing to 5.5 min.", "r²SCAN single point with band energies, 2 runs (4 atoms, 5,184 k-points, bands at 676 k-points, spin-polarised): 51 to 67 s each on 16 vCPUs (Intel Xeon).", "Together these used 3.2 vCPU-hours."]}}